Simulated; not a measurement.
{"formula": "Rb2KAgO2", "space_group": "Pnnm", "property": "refractive index and optical absorption", "method": {"name": "r²SCAN+rVV10 by independent particles, moved to HSE06's gap, without excitons, local fields, phonons or spin–orbit coupling", "program": "dft", "known_error": "In our tests on 54 crystals with direct gaps over 1.2 eV, it missed the refractive index measured below the gap by 3% on average, while Abbe numbers were about a quarter too high, and absorption near the edge was often only half the measured."}, "notes": ["The onsets share the error of HSE06's gap. In our tests on 80 compounds of Cu or Ag, HSE06 missed the measured gap by 0.35 eV on average, and was usually too narrow.", "The remaining notes are on the crystal's structure and ground state.", "r²SCAN+rVV10 puts Cu's and Ag's filled d levels too high, so such a compound's gap is typically 0.8 to 1.5 eV too narrow, and can close."], "values": {"refractive_index_at_long_wavelengths": 1.84, "electronic_permittivity": 3.4, "refractive_index_at_589_nm": 1.91, "refractive_index_at_589_nm_by_polarisation": {"along a": 1.92, "along b": 1.93, "along c": 1.89}, "birefringence_at_long_wavelengths": 0.036, "birefringence_at_589_nm": 0.038, "abbe_number": 16, "onset_of_direct_absorption_at_1_per_μm_eV": 3.58, "onset_above_band_gap_eV": 0.59, "onset_of_direct_absorption_at_10_per_μm_eV": 4.13, "direct_absorption_at_589_nm_per_μm": 0, "efficiency_of_an_ideal_solar_cell_0.5_μm_thick_by_direct_absorption_percent": 0.9}, "structure": {"cell": {"a": 6.015, "b": 11.112, "c": 4.175}, "sites": [["Rb", "4g", 0.3617, 0.2518, 0], ["K", "2a", 0, 0, 0], ["Ag", "2c", 0, 0.5, 0], ["O", "4g", 0.2648, 0.6117, 0]], "relaxed_in": "r²SCAN+rVV10", "starting_structure": "a calculated one, made by putting other elements into a structure from the Materials Project or the Crystallography Open Database and relaxing it with the learned potential PET-OMat"}, "ground_state": {"method": "r²SCAN+rVV10", "program": "dft", "energy_above_hull_meV_per_atom": 35, "magnetic_order": "none"}, "notes_on_the_results": {"notes": ["Every transition is moved up by 1.01 eV, which makes the least direct gap 3.11 eV, as in HSE06. The band gap in HSE06 is 2.99 eV, and without phonons nothing is absorbed between the two.", "The transition across r²SCAN+rVV10's least direct gap, at Γ, is forbidden or nearly so: its Kane energy 2|p|²/m is under 0.01 eV. The first transition at that point whose mean Kane energy is 1 eV or more lies 1.22 eV higher.", "Direct absorption that is under 1 per μm, but can still matter in a thick piece, begins at the least direct gap of 3.11 eV.", "The polarisations' onsets lie close together: their spread, from where one reaches 1 per μm to where all do, is 0.01 eV.", "Up to 10 eV, the mean ε₂, smoothed by 0.1 eV, has peaks of 4.3 at 4.8 eV, 3.6 at 6.2 eV and 3.2 at 7.2 eV.", "Sunlight (AM1.5G) offers 1.9 mA/cm² above the band gap of 2.99 eV, of which a film 500 nm thick on a mirror, with no reflection at its front, absorbs 0.4 by direct transitions. With only the radiative loss of a perfect absorber with that gap, a film's efficiency would be 0.9%."]}, "run_times": {"this_property": ["HSE06 single point with band energies (12 atoms, 32 k-points, bands at 6 k-points): 23 s on 16 vCPUs (Intel Xeon).", "r²SCAN+rVV10 single point with independent-particle optics (12 atoms, 60 k-points, 30-point k-mesh for the optics, 110 bands, k·p interpolation between the k-points): 34 s on 4 vCPUs (Intel Xeon).", "r²SCAN+rVV10 single point with independent-particle optics (12 atoms, 60 k-points, 1 k-point for the optics, 21 empty bands): 24 s on 4 vCPUs (Intel Xeon).", "Together these used 10 vCPU-minutes."]}}